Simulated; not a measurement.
{"formula": "LuNbO4", "space_group": "C2/c", "property": "Seebeck coefficient against doping and temperature", "of": {"carriers": "electrons"}, "method": {"name": "Boltzmann equation at a constant relaxation time, on r²SCAN's bands with spin–orbit coupling", "program": "The DFT code and BoltzTraP2 26.3.1", "known_error": "In our only tests with gaps over 1 eV in r²SCAN, on three oxides and TiCoSb, whose gaps reach 2.2 eV, it fell short of all 14 measured coefficients, typically by a third."}, "notes": ["BoltzTraP2 interpolated the bands from 269 k-points that symmetry leaves distinct, and misses further points near the edges by about 2 meV.", "Each mass is that of one parabolic band with as many electrons and the same conductivity or Seebeck coefficient.", "The values without an axis are for grains of all orientations side by side. In so low a symmetry the axes are the conductivity's principal ones, which are found anew at each doping and temperature.", "While one sign of carrier conducts, the coefficient depends on how the relaxation time changes with energy, and not on its length. The second set of values has scattering in proportion to the density of states, which in doped crystals missed measurements by more, nearly always falling short, and sometimes had the wrong sign.", "Doping only moves the Fermi level in the static crystal's bands, which is crude at 10²¹ per cm³. Phonon drag and polarons are left out, and whether the crystal can be so doped or so heated isn't calculated.", "The remaining notes are on the crystal's structure and ground state.", "In a wide-gap oxide of Ti, V, Nb, Ta, Mo or W, the gap in r²SCAN is typically 0 to 15% below the measured edge of absorption, by our tests."], "caution": "Some of these results are doubtful; see the notes after them.", "structure": {"cell": {"a": 7.015, "b": 10.833, "c": 5.054, "beta": 132.18}, "sites": [["Lu", "4e", 0, 0.1282, 0.25], ["Nb", "4e", 0, 0.6098, 0.25], ["O", "8f", 0.1652, 0.2881, 0.6631], ["O", "8f", 0.2498, 0.0324, 0.7931]], "relaxed_in": "r²SCAN", "starting_structure": "a calculated one from the Materials Project"}, "values": {"net_doping_per_cm3": [1e+18, 1e+19, 1e+20, 1e+21], "seebeck_coefficient_microvolt_per_K": {"300 K": [-687, -489, -297, -142], "600 K": [-794, -596, -399, -210], "900 K": [-837, -638, -440, -244]}, "seebeck_coefficient_with_scattering_by_density_of_states_microvolt_per_K": {"300 K": [-603, -405, -212, -65], "600 K": [-714, -515, -319, -139], "900 K": [-776, -578, -380, -190]}, "seebeck_coefficient_by_axis_microvolt_per_K": {"best conducting": {"300 K": [-683, -486, -294, -146], "600 K": [-796, -598, -400, -212], "900 K": [-837, -639, -441, -245]}, "second": {"300 K": [-698, -500, -307, -145], "600 K": [-796, -598, -400, -209], "900 K": [-833, -635, -436, -239]}, "third": {"300 K": [-660, -463, -268, -99], "600 K": [-775, -577, -380, -200], "900 K": [-853, -655, -458, -269]}}, "conductivity_over_relaxation_time_1e18_per_ohm_m_s": {"300 K": [0.012, 0.12, 1.2, 10], "600 K": [0.0089, 0.089, 0.89, 8.2], "900 K": [0.0069, 0.069, 0.68, 6.5]}, "conductivity_over_relaxation_time_by_axis_1e18_per_ohm_m_s": {"best conducting": {"300 K": [0.019, 0.19, 1.8, 16], "600 K": [0.014, 0.14, 1.4, 13], "900 K": [0.011, 0.11, 1.1, 10]}, "second": {"300 K": [0.013, 0.13, 1.3, 12], "600 K": [0.011, 0.11, 1.1, 9.9], "900 K": [0.0081, 0.081, 0.81, 7.6]}, "third": {"300 K": [0.0034, 0.034, 0.33, 2.4], "600 K": [0.002, 0.02, 0.2, 1.7], "900 K": [0.0015, 0.015, 0.15, 1.4]}}, "fermi_level_above_the_conduction_band_bottom_eV": {"300 K": [-0.14, -0.08, -0.02, 0.06], "600 K": [-0.35, -0.23, -0.11, 0.02], "900 K": [-0.59, -0.41, -0.23, -0.04]}, "conductivity_mass_in_electron_masses": {"300 K": [2.4, 2.4, 2.4, 2.8], "600 K": [3.2, 3.2, 3.2, 3.4], "900 K": [4.1, 4.1, 4.1, 4.4]}, "seebeck_mass_in_electron_masses": {"300 K": [4.5, 4.5, 4.6, 5.7], "600 K": [5.1, 5.1, 5.2, 5.2], "900 K": [4.8, 4.8, 4.8, 4.7]}, "highest_power_factor_over_relaxation_time_1e10_W_per_m_K2_s": {"300 K": 21, "600 K": 36, "900 K": 39}, "doping_at_that_power_factor_per_cm3": {"300 K": 1e+21, "600 K": 1e+21, "900 K": 1e+21}, "seebeck_coefficient_at_that_power_factor_microvolt_per_K": {"300 K": -142, "600 K": -210, "900 K": -244}, "gap_of_these_bands_eV": 4.06}, "ground_state": {"method": "r²SCAN", "program": "dft", "energy_above_hull_meV_per_atom": 0, "magnetic_order": "none"}, "notes_on_the_results": {"notes": ["The bands have a gap of 4.06 eV, against a gap of 4.09 eV without spin–orbit coupling.", "Within 0.3 eV of their bottom, the conduction bands have minima at a point near k = (0.1, 0, 0.4) (2 valleys), at the zone-boundary point k = (0, 1, 0) (one valley, 0.06 eV higher) and at the zone-boundary point k = (0, 1, 0) (one valley, 0.19 eV higher). Here k is in the reciprocal axes of the conventional cell. Valleys with a barrier of under 15 meV between them count as one.", "The highest power factor is sought among the dopings of 10¹⁷ to 10²¹ per cm³ that give the coefficient the carriers' own sign, and leave the Fermi level within 0.5 eV of the gap. At 300, 600 and 900 K it is still rising at one of those limits."]}, "run_times": {"this_property": ["r²SCAN+SOC single point with band energies, 3 runs (12 atoms, 75 k-points): from 19 s (bands at 26 k-points) to 2.2 min (bands at 195 k-points) on 16 vCPUs (AMD EPYC), summing to 3.1 min.", "BoltzTraP2, band interpolation and Boltzmann transport (12 atoms, 17 bands, 269 irreducible k-points): 10 s on 4 vCPUs (AMD EPYC).", "BoltzTraP2, band interpolation and search for valleys (12 atoms, 17 bands, 269 irreducible k-points): 4 s on 4 vCPUs (AMD EPYC).", "Together these used 50 vCPU-minutes."]}}